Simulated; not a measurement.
{"formula": "Cs2Pd2Au", "space_group": "R-3m", "property": "electric field gradients and quadrupole couplings", "method": {"name": "r²SCAN+rVV10", "program": "our DFT code", "known_error": "These runs use our DFT code's usual PAW data, as the ground state did."}, "notes": ["The gradients are for atoms at rest. Vzz is the tensor's principal value of largest size. A coupling is the size of eQVzz/h, for the isotope's tabulated quadrupole moment Q (Stone, IAEA, INDC(NDS)-0833, 2021).", "Spin–orbit coupling is left out, which can move the gradients at and beside Au. In our tests it moved some heavy elements' by next to nothing, and Bi's in Bi₂Se₃ by over half.", "The gradients are those of the magnetic state, whose order, uneven filling of the orbitals or slight distortion can give a site a gradient or an asymmetry that the structure's symmetry forbids. Where it makes a site's atoms differ, the largest is given. An NQR line leaves out the hyperfine field of that order, which would split it."], "caution": "Some of these results are doubtful; see the notes after them.", "values": {"sites": {"Cs": {"Vzz_1e21_V_per_m2": -5.51, "asymmetry": 0.0, "isotope": "133Cs", "quadrupole_coupling_size_MHz": 0.457, "highest_NQR_line_MHz": 0.098}, "Pd": {"Vzz_1e21_V_per_m2": 7.17, "asymmetry": 0.0, "isotope": "105Pd", "quadrupole_coupling_size_MHz": 114, "highest_NQR_line_MHz": 34.3}, "Au": {"Vzz_1e21_V_per_m2": 31.1, "asymmetry": 0.0, "Vzz_axis": "along c", "isotope": "197Au", "quadrupole_coupling_size_MHz": 412, "highest_NQR_line_MHz": 206}}}, "structure": {"cell": {"a": 4.651, "c": 32}, "sites": [["Cs", "6c", 0, 0, 0.4209], ["Pd", "6c", 0, 0, 0.3255], ["Au", "3a", 0, 0, 0]], "relaxed_in": "r²SCAN+rVV10", "starting_structure": "a calculated one from the Alexandria database"}, "ground_state": {"method": "r²SCAN+rVV10", "program": "our DFT code", "energy_above_hull_meV_per_atom": 1, "magnetic_order": "ferromagnetic", "kind_of_order_is_decided_in_this_method": false}, "notes_on_the_results": {"notes": ["By Löwdin's projections in our DFT code, Au's d orbitals hold 9.69 electrons, and dxy + dx²−y² − (dxz + dyz)/2 − dz² is −0.10, with z along the axis of Vzz. These counts move charge from anions to cations, so they compare only between sites with like neighbours, and to about 0.03 electron. A positive imbalance makes Vzz more positive, but uneven p orbitals, which aren't counted, often outweigh it.", "The gradient at Pd is what is left of large parts that cancel. In our repeats of gradients over 0.3 × 10²¹ V/m² that passed our other checks, our DFT code's and VASP's sizes differed by over a quarter at 3 of 36 sites of Pd.", "The gradient at Au is less sure than the known error says. Those of linear gold(I) were 11 to 38% too small, and those of square-planar gold(III) up to 1.9 mm/s off, most of all where the measured one is near zero.", "At Cs and Pd, a coarser mesh of k-points may change the gradient by up to a quarter, or by 0.04 × 10²¹ V/m² where it is small.", "The remaining notes are on the crystal's structure and ground state.", "The magnetic order is undecided, since the lowest states are too close to rank with confidence. DFT often gives a metal weak moments that the real one lacks, so this one's may not be real."]}, "run_times": {"this_property": ["Our DFT code, r²SCAN+rVV10 single point with electric field gradients (5 atoms, 2,700 k-points, spin-polarised): 40 s on 16 vCPUs (Intel Xeon).", "Our DFT code, r²SCAN+rVV10 single point with electric field gradients on a coarser k-mesh as a check (5 atoms, 968 k-points, spin-polarised): 98 s on 4 vCPUs (Intel Xeon).", "Our DFT code, r²SCAN+rVV10 single point (5 atoms, 512 k-points, spin-polarised): 20 s on 16 vCPUs (AMD EPYC).", "Together these used 23 vCPU-minutes."]}}